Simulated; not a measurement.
{"formula": "CrPt2Cu", "space_group": "I4/mmm", "property": "orbital make-up of the electronic states", "method": {"name": "r²SCAN, with Löwdin's projections of the states", "program": "our DFT code", "known_error": "In our tests on 61 crystals, our DFT code and VASP agreed within 0.05 eV on a centre and 1 point on a share nine times in ten, but another choice of orbitals often changes a share by 10 to 60% of itself, and typically moves a centre by 0.1 eV, or by 0.3 for an early metal's d and 0.7 for a metal's p."}, "notes": ["Our DFT code projects the states on free atoms' orbitals, made orthogonal by Löwdin's method, and our own script averages over energy, so counts and shares are approximate.", "A shell's centre is the mean energy of the middle 80% of its filled states, over all its element's atoms, and its marks are the means around their 10% and 90% points. Its count includes its share of the bonds, so a formally empty shell has one too.", "Energies are from the Fermi level, and states are counted down to −12 eV, or −17 for Cr 3d. A shell may have gaps between its marks, so its centre is a mean and needn't be a level. Weight in a distant band can pull a mark far out, and the centre too.", "Densities of states are of both spins, and are converged to about 5%, except beside narrow peaks and in dips. Those at the Fermi level are averaged over about 0.1 eV, so beside a steep edge they take in its tail.", "The rest of the states lies in shells that aren't named, such as most elements' outer s, or in no orbital, as between the atoms. Most metals' empty p shells aren't projected on, so their neighbours' counts and shares take in part of that weight.", "These states are calculated without spin–orbit coupling, which would split Pt 5d.", "The remaining notes are on the crystal's structure and ground state.", "r²SCAN can give a metal moments that are too large, or that the real one lacks, and can choose the wrong order."], "values": {"filled_shells": {"Cr 3d": {"electrons_per_atom": 4.9, "centre_eV": -2.19, "lower_mark_eV": -5.2, "upper_mark_eV": -0.5}, "Pt 5d": {"electrons_per_atom": 9.0, "centre_eV": -3.66, "lower_mark_eV": -5.8, "upper_mark_eV": -1.2}, "Cu 3d": {"electrons_per_atom": 9.7, "centre_eV": -2.59, "lower_mark_eV": -4.5, "upper_mark_eV": -1.2}}, "states_at_the_fermi_level_per_eV_per_atom": 0.38, "mean_states_per_eV_per_atom_in_ranges_from_the_fermi_level": {"−1.5 to 0 eV": 1.12, "−0.3 to 0 eV": 0.46, "0 to 0.3 eV": 0.53, "0 to 1.5 eV": 0.45}, "shares_at_the_fermi_level_percent": {"Cr 3d": 39, "Pt 5d": 34, "Cu 3d": 8, "the rest": 19}, "states_at_the_fermi_level_per_eV_per_atom_of_its_element": {"Cr 3d": 0.59, "Pt 5d": 0.26, "Cu 3d": 0.12}}, "structure": {"cell": {"a": 3.891, "c": 7.358}, "sites": [["Cr", "2a", 0, 0, 0], ["Pt", "4d", 0, 0.5, 0.25], ["Cu", "2b", 0, 0, 0.5]], "relaxed_in": "r²SCAN", "starting_structure": "a calculated one from the Alexandria database"}, "ground_state": {"method": "r²SCAN", "program": "our DFT code", "energy_above_hull_meV_per_atom": 0, "magnetic_order": "antiferromagnetic"}, "repeats": [{"of": "the analysis of the shells", "report": ["Our own script projected VASP's r²SCAN states of our DFT code's structure on free atoms' orbitals, made orthogonal by Löwdin's method, so counts and shares are approximate.", "Filled states per atom, of the shells that this analysis covers, with their centre, and in brackets their mean energies around the 10% and the 90% mark: Cr 3d, 4.9 electrons at −2.19 eV (−5.22 to −0.53); Pt 5d, 9.0 electrons at −3.65 eV (−5.77 to −1.22); Cu 3d, 9.7 electrons at −2.60 eV (−4.49 to −1.24).", "Energies are from the Fermi level, and states are counted down to −12 eV, or −17 for Cr 3d. A shell may have gaps between its marks, and a little weight in a distant band can pull either one far out."]}, {"of": "the analysis of the Fermi level", "report": ["Our own script projected VASP's r²SCAN states of our DFT code's structure on free atoms' orbitals, made orthogonal by Löwdin's method, so counts and shares are approximate.", "States at the Fermi level, per eV and per atom of each element: Cr 3d 0.584, Pt 5d 0.259 and Cu 3d 0.121. So the states there are 39% Cr 3d, 34% Pt 5d, 8% Cu 3d and 19% in other orbitals.", "All the states, of both spins, per eV and atom: 0.379 at the Fermi level. Below it they average 0.451 over 0.3 eV and 1.124 over 1.5 eV, and above it 0.526 and 0.448.", "Within 1.5 eV of the Fermi level, and averaged over about 0.1 eV, that density is highest (1.84) at −1.15 eV. It is lowest (0.26) at +1.45 eV."]}], "notes_on_the_results": {"notes": ["Within 1.5 eV of the Fermi level the density of states, per eV and atom and averaged over about 0.1 eV, is highest (1.84) at −1.15 eV. Within 1.5 eV of the Fermi level it is lowest (0.26) at +1.45 eV."]}, "run_times": {"this_property": ["Our DFT code, r²SCAN single point with density of states (16 atoms, 7×7×7 k-mesh, 13×13×13 k-mesh for the density of states, spin-polarised): 2.8 min on 16 vCPUs (AMD EPYC)."]}}